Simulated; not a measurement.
{"formula": "KSe2I4", "space_group": "P1", "property": "relaxed structure and formation energy", "method": {"name": "r²SCAN+rVV10", "program": "dft"}, "notes": ["The values with spin–orbit coupling rest on a further run, with no atom moved. All the others leave it out.", "The hull is built from a list of measured and predicted phases of these elements, in the same method. Most of those were relaxed by a learned potential and then loosely by DFT, which in a few left the potential's cell as it was.", "A label such as K1 counts that element's sites, in the structure's order.", "The formation energy is relative to bcc K, trigonal Se and solid I₂.", "The gap of a halide in r²SCAN+rVV10 is typically 25 to 35% too narrow, by our tests.", "With spin–orbit coupling a gap in r²SCAN+rVV10 is usually too narrow, so it needn't be nearer the real one than the gap without."], "caution": "Some of these results are doubtful; see the notes after them.", "structure": {"cell": {"a": 5.805, "b": 10.562, "c": 9.712, "alpha": 81.35, "beta": 79.73, "gamma": 74.9}, "sites": [["K", "1a", 0, 0, 0], ["K", "1a", 0.4026, 0.3907, 0.355], ["Se", "1a", 0.2188, 0.2435, 0.1039], ["Se", "1a", 0.5445, 0.2692, 0.9178], ["Se", "1a", 0.6729, 0.4575, 0.9214], ["Se", "1a", 0.906, 0.4343, 0.1065], ["I", "1a", 0.3262, 0.6402, 0.6529], ["I", "1a", 0.1271, 0.2053, 0.65], ["I", "1a", 0.3301, 0.7186, 0.1758], ["I", "1a", 0.495, 0.9855, 0.7324], ["I", "1a", 0.5575, 0.9031, 0.2674], ["I", "1a", 0.8107, 0.0829, 0.3462], ["I", "1a", 0.7858, 0.515, 0.496], ["I", "1a", 0.8862, 0.747, 0.8397]], "relaxed_in": "r²SCAN+rVV10", "before_relaxation": {"source": "a calculated one from the Alexandria database", "space_group": "P1", "cell": {"a": 6.009, "b": 11.104, "c": 11.158, "alpha": 85.67, "beta": 79.2, "gamma": 78.34}, "sites": [["K", "1a", 0, 0, 0], ["K", "1a", 0.4084, 0.3272, 0.4836], ["Se", "1a", 0.242, 0.2582, 0.0955], ["Se", "1a", 0.563, 0.2684, 0.9322], ["Se", "1a", 0.7326, 0.4411, 0.9362], ["Se", "1a", 0.941, 0.4311, 0.0993], ["I", "1a", 0.07, 0.6092, 0.3704], ["I", "1a", 0.1729, 0.1308, 0.7064], ["I", "1a", 0.3494, 0.7278, 0.1619], ["I", "1a", 0.5461, 0.935, 0.7842], ["I", "1a", 0.5607, 0.916, 0.2547], ["I", "1a", 0.8097, 0.0905, 0.3237], ["I", "1a", 0.821, 0.4781, 0.5703], ["I", "1a", 0.9, 0.7435, 0.8669]]}}, "values": {"formation_energy_eV_per_atom": -0.444, "energy_above_hull_meV_per_atom": 52, "cohesive_energy_eV_per_atom": 2.18, "band_gap_eV": 1.27, "gap_is_direct": true, "least_direct_gap_eV": 1.27, "density_g_per_cm3": 4.16, "volume_Å3_per_atom": 40.16, "magnetic_order": "none", "formation_energy_with_spin_orbit_eV_per_atom": -0.439, "band_gap_with_spin_orbit_eV": 1.09, "least_direct_gap_with_spin_orbit_eV": 1.24, "dimensions_of_bonding": 3, "is_polar": true, "nearest_neighbours_Å": {"Se–Se": 2.31, "I–I": 2.84, "K–I": 3.42, "K–Se": 3.44}, "neighbours": {"K1": "2 Se at 3.44 and 3.49 Å and 8 I (6 at 3.48 to 3.81 and 2 at 4.29 to 4.33 Å)", "K2": "6 I (5 at 3.42 to 3.59 and 1 at 4.09 Å) and 3 Se (2 at 3.53 and 1 at 3.98 Å) [1 more Se at 4.25 Å]", "Se1": "2 Se at 2.33 and 2.41 Å (111° apart) and 2 K at 3.49 and 3.53 Å", "Se2": "2 Se at 2.31 and 2.41 Å (113° apart) and 1 K at 3.44 Å", "Se3": "2 Se at 2.31 and 2.38 Å (112° apart)", "Se4": "2 Se at 2.33 and 2.38 Å (112° apart) and 2 K at 3.53 and 3.98 Å", "I1": "2 I at 2.92 Å (173° apart) and 1 K at 4.09 Å", "I2, I3, I6 and I7": "1 I at 2.84 to 2.94 Å and 2 K at 3.42 to 3.81 Å", "I4": "2 I at 2.84 and 3.11 Å (177° apart) and 2 K at 3.50 and 4.29 Å", "I5": "2 I at 2.93 and 2.94 Å (177° apart) and 1 K at 3.55 Å", "I8": "2 I at 2.92 and 3.11 Å (121° apart) and 1 K at 3.54 Å"}, "lowest_mixture_of_other_formulas": [{"formula": "KI3", "space_group": "Pnma", "share_of_atoms": 0.571, "formation_energy_eV_per_atom": -0.867, "structure_is_by_analogy": true}, {"formula": "Se", "share_of_atoms": 0.238}, {"formula": "SeI3", "space_group": "C2/m", "share_of_atoms": 0.191, "formation_energy_eV_per_atom": -0.006, "structure_is_from": "OQMD"}], "energy_above_that_mixture_meV_per_atom": 52}, "notes_on_the_results": {"notes": ["DFT reaches this structure both by itself and after a learned potential has taken the relaxation's first steps. No distortion of lower symmetry was looked for, except any that an order of spins or orbitals brings, so the crystal may be unstable against one.", "The crystal's relaxation moved far from the starting structure.", "No moments survive from a start with parallel spins.", "The band gap is direct, at the zone-boundary point k = (0, 0, 0.5). The conduction bands are as low at a point near k = (0.1, 0.23, −0.42), to within 0.01 eV. Here k is in the reciprocal axes of the conventional cell."], "on_the_method": {"known_error": "On compounds with a large volume per atom in our tests, it missed measured formation enthalpies by 0.06 eV per atom and volumes by 1.7% on average. Its competing phases and elements may have used any of our builds. Put on one zero, their energies agreed within 0.13 meV per atom in nine of ten, but about one magnetic run in fifty ended in another state."}}, "run_times": {"relaxation_and_ground_state": ["The learned potential PET-MAD, first guess at the structure, which DFT may not use (14 atoms): 12 s on 4 vCPUs (Intel Xeon).", "r²SCAN+rVV10 single point, 2 runs (14 atoms, 16 k-points, spin-polarised): 27 to 31 s each on 16 vCPUs (Intel Xeon).", "r²SCAN+rVV10 single point (14 atoms, 12 k-points): 31 s on 4 vCPUs (Intel Xeon).", "r²SCAN+rVV10 relaxation, unconverged (14 atoms, 16 k-points, 30 steps): 2.9 min on 16 vCPUs (Intel Xeon).", "r²SCAN+rVV10 relaxation, 5 runs (14 atoms): from 10 s (20 k-points, 2 steps) to 50 s (20 k-points, 28 steps) on 16 vCPUs, summing to 2.0 min.", "r²SCAN+rVV10 single point with band energies, 3 runs (14 atoms, 20 k-points): from 19 s (bands at 30 k-points) to 47 s (bands at 77 k-points) on 16 vCPUs (Intel Xeon), summing to 98 s.", "r²SCAN+rVV10+SOC single point with band energies, 2 runs (14 atoms, 12 k-points): 47 s (with a search for the band edges over many further k-points) and 77 s (bands at 13 k-points) on 16 vCPUs (Intel Xeon).", "Together these used 2.6 vCPU-hours."]}}